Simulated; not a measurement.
{"formula": "Hf5RuRh4", "space_group": "P4/mmm", "property": "relaxed structure and formation energy", "method": {"name": "r²SCAN", "program": "dft", "known_error": "On alloys and other crystals with few anions or none in our tests, it missed measured formation enthalpies by 0.05 eV per atom and volumes by 1.5% on average. Its competing phases and elements may have used any of our builds. Put on one zero, their energies agreed within 0.13 meV per atom in nine of ten, but about one magnetic run in fifty ended in another state."}, "notes": ["A learned potential took the relaxation's first steps, and DFT finished it. No distortion of lower symmetry was looked for, except any that an order of spins or orbitals brings, so the crystal may be unstable against one.", "The values with spin–orbit coupling rest on a further run, with no atom moved. All the others leave it out.", "The hull is built from a list of measured and predicted phases of these elements, in the same method. Most of those were relaxed by a learned potential and then loosely by DFT, which in a few left the potential's cell as it was.", "In our tests the cohesive energies of 22 transition metals missed by 0.4 eV per atom on average, and a compound carries its elements' errors in proportion.", "The states at the Fermi level are averaged over about 0.1 eV.", "A label such as Hf1 counts that element's sites, in the structure's order.", "The formation energy is relative to hcp Hf, hcp Ru and fcc Rh.", "Our list of phases has no other structure of this formula, so none was compared."], "values": {"formation_energy_eV_per_atom": -0.872, "energy_above_hull_meV_per_atom": 58, "cohesive_energy_eV_per_atom": 6.86, "band_gap_eV": 0.0, "states_at_fermi_level_per_eV_per_atom": 0.78, "unenhanced_sommerfeld_coefficient_mJ_per_K2_per_mol_of_atoms": 1.84, "density_g_per_cm3": 13.61, "volume_Å3_per_atom": 17.14, "magnetic_order": "none", "formation_energy_with_spin_orbit_eV_per_atom": -0.879, "band_gap_with_spin_orbit_eV": 0.0, "states_at_fermi_level_with_spin_orbit_per_eV_per_atom": 0.78, "dimensions_of_bonding": 3, "is_polar": false, "nearest_neighbours_Å": {"Hf–Ru": 2.8, "Hf–Rh": 2.81}, "neighbours": {"Hf1": "8 Rh at 2.83 Å and 6 Hf (4 at 3.23 and 2 at 3.30 Å)", "Hf2": "8 Rh (4 at 2.81 and 4 at 2.82 Å) and 6 Hf (4 at 3.23, 1 at 3.29 and 1 at 3.30 Å)", "Hf3": "4 Ru at 2.80 Å, 4 Rh at 2.81 Å and 6 Hf (4 at 3.23, 1 at 3.24 and 1 at 3.29 Å)", "Ru": "8 Hf at 2.80 Å, 4 Ru at 3.23 Å and 2 Rh at 3.26 Å", "Rh1": "8 Hf (4 at 2.81 and 4 at 2.83 Å) and 6 Rh (4 at 3.23, 1 at 3.29 and 1 at 3.34 Å)", "Rh2": "8 Hf (4 at 2.81 and 4 at 2.82 Å), 5 Rh (4 at 3.23 and 1 at 3.29 Å) and 1 Ru at 3.26 Å"}, "lowest_mixture_of_other_formulas": [{"formula": "HfRh", "space_group": "Cmcm", "share_of_atoms": 0.8, "formation_energy_eV_per_atom": -0.946, "structure_is_by_analogy": true}, {"formula": "HfRu", "space_group": "Pm-3m", "share_of_atoms": 0.2, "formation_energy_eV_per_atom": -0.864, "structure_is_from": "the Materials Project"}], "energy_above_that_mixture_meV_per_atom": 58}, "structure": {"cell": {"a": 3.23, "c": 16.432}, "sites": [["Hf", "1a", 0, 0, 0], ["Hf", "2g", 0, 0, 0.2009], ["Hf", "2g", 0, 0, 0.4013], ["Ru", "1d", 0.5, 0.5, 0.5], ["Rh", "2h", 0.5, 0.5, 0.1016], ["Rh", "2h", 0.5, 0.5, 0.3018]], "relaxed_in": "r²SCAN", "before_relaxation": {"source": "a calculated one from the Alexandria database", "space_group": "P4/mmm", "cell": {"a": 3.261, "c": 16.337}, "sites": [["Hf", "1a", 0, 0, 0], ["Hf", "2g", 0, 0, 0.2002], ["Hf", "2g", 0, 0, 0.4009], ["Ru", "1d", 0.5, 0.5, 0.5], ["Rh", "2h", 0.5, 0.5, 0.1006], ["Rh", "2h", 0.5, 0.5, 0.3008]]}}, "notes_on_the_results": {"notes": ["No lower state came from starting with parallel or opposed spins."]}, "run_times": {"relaxation_and_ground_state": ["The learned potential PET-MAD, first guess at the structure, which DFT may not use (10 atoms): 16 s on 4 vCPUs (AMD EPYC).", "r²SCAN single point, 9 runs (10 atoms): from 14 s (50 k-points, spin-polarised) to 58 s (256 k-points, spin-polarised, light settings) on 4 vCPUs (Intel Xeon), summing to 5.0 min.", "r²SCAN single point, 2 runs (20 atoms, 128 k-points, spin-polarised, light settings): 12 to 14 s each on 16 vCPUs (AMD EPYC).", "r²SCAN relaxation, 2 runs (10 atoms): 9 s (256 k-points, 5 steps) and 39 s (484 k-points, 11 steps) on 16 vCPUs.", "r²SCAN single point with band energies (10 atoms, 288 k-points, bands at 145 k-points): 10 s on 16 vCPUs (AMD EPYC).", "r²SCAN single point with density of states (10 atoms, 100 k-points, 800-point k-mesh for the density of states): 26 s on 4 vCPUs (Intel Xeon).", "r²SCAN+SOC single point with density of states (10 atoms, 100 k-points, 800-point k-mesh for the density of states): 21 s on 16 vCPUs (AMD EPYC).", "Together these used 51 vCPU-minutes."]}}